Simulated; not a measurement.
{"formula": "BaCaMg2Si2", "space_group": "P-3m1", "property": "plasma frequency and Fermi velocity", "method": {"name": "r²SCAN", "program": "The DFT code and BoltzTraP2 26.3.1", "known_error": "In our tests on 28 metals, its plasma frequencies missed the measured ones by 13% in the median and were mostly too high, most of all in the magnets Fe and FeSn, at 1.7 and 2.6 times the measured."}, "notes": ["BoltzTraP2 interpolated the bands from 161 irreducible k-points. The sums over the Fermi surface are at 300 K, without spin–orbit coupling. The plasma frequency is Drude's, unscreened. All electrons are taken to have one mean free path λ, which isn't calculated. Correlations that make electrons heavier are left out."], "structure": {"cell": {"a": 4.704, "c": 8.171}, "sites": [["Ba", "1a", 0, 0, 0], ["Ca", "1b", 0, 0, 0.5], ["Mg", "2d", "1/3", "2/3", 0.3237], ["Si", "2d", "1/3", "2/3", 0.7121]], "relaxed_in": "r²SCAN", "starting_structure": "a calculated one from the Alexandria database"}, "values": {"plasma_frequency_eV": 1.54, "rms_fermi_velocity_1e5_m_per_s": 4.81, "resistivity_times_mean_free_path_1e-16_ohm_m2": 104, "lowest_plasma_frequency_eV": 1.48, "highest_plasma_frequency_eV": 1.65, "resistivity_times_mean_free_path_along_best_axis_1e-16_ohm_m2": 95.2, "resistivity_times_mean_free_path_along_worst_axis_1e-16_ohm_m2": 109}, "ground_state": {"method": "r²SCAN", "program": "dft", "energy_above_hull_meV_per_atom": 65, "magnetic_order": "none"}, "notes_on_the_results": {"notes": ["The plasma frequency is 1.48 eV in the ab plane and 1.65 along c, with a root mean square of 1.54. On their own k-mesh, these sums have 0.10 states per eV and atom at the Fermi level.", "The resistivity times λ is 109 × 10⁻¹⁶ Ω m² in the ab plane and 95.2 along c, with a harmonic mean of 104."]}, "run_times": {"this_property": ["r²SCAN single point with band energies, 2 runs (6 atoms, 375 k-points): 11 s (bands at 69 k-points) and 17 s (bands at 161 k-points) on 4 vCPUs (AMD EPYC).", "r²SCAN single point with band energies (6 atoms, 375 k-points, bands at 320 k-points): 6 s on 16 vCPUs (AMD EPYC).", "BoltzTraP2, band interpolation and Boltzmann transport, 2 runs (6 atoms, 4 bands): 3 s (69 irreducible k-points) and 3 s (161 irreducible k-points) on 4 vCPUs (Intel Xeon).", "Together these used 3.9 vCPU-minutes."]}}